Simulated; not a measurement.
{"formula": "W2MoSe2S4", "space_group": "P-6m2", "property": "phonon spectrum", "method": {"name": "harmonic phonons by finite displacements in r²SCAN+rVV10", "program": "Our DFT code for the forces and phonopy 4.13 for the interpolation, with our own scripts for the force constants and sums", "known_error": "In our tests of r²SCAN, 11 of 136 crystals with a measured structure had an imaginary mode, and in 7 crystals whose lowest mode was at 20i to 73i cm⁻¹, VASP's lay within 9 cm⁻¹ of it."}, "notes": ["The force constants are from frozen waves at 8 distinct wavevectors, on a superlattice that is at least 11 Å across.", "The LO–TO splitting is from Born charges and ε∞ found by perturbation theory in our DFT code with r²SCAN.", "The zone's boundary is listed only where a wave doubles the cell.", "The dispersion's lines are in the reciprocal axes of the conventional cell, and run from Γ up to the wave that doubles the primitive cell. A point with * is interpolated, which is least sure for the lowest branches, and can make a real mode imaginary. At ζ = 0 the longitudinal modes have their shift for that direction.", "A negative frequency is an imaginary one.", "The values leave out spin–orbit coupling.", "The remaining notes are on the crystal's structure and ground state.", "The gap in r²SCAN+rVV10 is typically 20 to 30% too narrow, by our tests."], "caution": "Some of these results are doubtful; see the notes after them.", "values": {"has_imaginary_modes": true, "most_imaginary_frequency_cm-1": -10, "most_imaginary_at": "A", "highest_frequency_cm-1": 434, "optical_frequencies_at_gamma_cm-1": [5, 5, 22, 22, 33, 37, 172, 172, 248, 292, 292, 292, 292, 294, 294, 350, 350, 350, 350, 362, 420, 422, 432, 434], "frequencies_at_zone_boundary_cm-1": {"A": [-10, -10, 13, 13, 19, 21, 21, 22, 41, 172, 172, 248, 292, 292, 292, 292, 294, 294, 350, 350, 350, 350, 362, 420, 422, 433, 434], "M": [118, 128, 129, 140, 142, 150, 163, 172, 173, 192, 216, 235, 294, 310, 310, 317, 318, 335, 335, 338, 342, 365, 366, 367, 368, 404, 406], "L": [118, 128, 129, 141, 142, 150, 163, 172, 173, 192, 216, 235, 294, 310, 310, 317, 318, 335, 335, 338, 342, 365, 366, 367, 368, 404, 406]}, "dispersion_cm-1": {"(ζ, 0, 0)": {"ζ = 0": [0, 0, 0, 5, 5, 22, 22, 33, 37, 172, 172, 248, 292, 292, 293, 293, 294, 296, 349, 349, 350, 350, 362, 420, 422, 432, 434], "ζ = 1/4*": [77, 79, 82, 94, 97, 98, 137, 138, 140, 183, 210, 228, 298, 305, 306, 306, 331, 332, 336, 343, 343, 351, 352, 389, 391, 411, 414], "ζ = 1/2": [118, 128, 129, 140, 142, 150, 163, 172, 173, 192, 216, 235, 294, 310, 310, 317, 318, 335, 335, 338, 342, 365, 366, 367, 368, 404, 406]}, "(ζ, ζ, 0)": {"ζ = 0": [0, 0, 0, 5, 5, 22, 22, 33, 37, 172, 172, 248, 292, 292, 293, 293, 294, 296, 349, 349, 350, 350, 362, 420, 422, 432, 434], "ζ = 1/3": [131, 140, 141, 148, 149, 152, 175, 180, 181, 205, 217, 219, 287, 304, 320, 327, 332, 347, 348, 348, 348, 353, 353, 355, 355, 391, 394], "ζ = 1/2": [118, 128, 129, 140, 142, 150, 163, 172, 173, 192, 216, 235, 294, 310, 310, 317, 318, 335, 335, 338, 342, 365, 366, 367, 368, 404, 406]}, "(0, 0, ζ)": {"ζ = 0": [0, 0, 0, 5, 5, 22, 22, 33, 37, 172, 172, 248, 292, 292, 293, 293, 294, 294, 349, 349, 350, 350, 362, 420, 422, 433, 434], "ζ = 1/4*": [-8, -8, 10, 10, 10, 21, 21, 28, 40, 172, 172, 248, 292, 292, 293, 293, 294, 294, 349, 349, 350, 350, 362, 420, 422, 433, 434], "ζ = 1/2": [-10, -10, 13, 13, 19, 21, 21, 22, 41, 172, 172, 248, 292, 292, 292, 292, 294, 294, 350, 350, 350, 350, 362, 420, 422, 433, 434]}}, "density_of_states": {"bin_width_cm-1": 25, "percent_of_modes": [0, 2, 2, 3, 6, 12, 7, 3, 5, 3, 0, 5, 12, 18, 11, 3, 7, 0], "percent_imaginary": "<0.1"}, "mean_frequency_cm-1": null, "zero_point_energy_meV_per_atom": null, "vibrational_entropy_J_per_K_mol_atoms": null, "isochoric_heat_capacity_J_per_K_mol_atoms": null}, "structure": {"cell": {"a": 3.21, "c": 19.655}, "sites": [["W", "2g", 0, 0, 0.327], ["Mo", "1c", "1/3", "2/3", 0], ["Se", "2g", 0, 0, 0.086], ["S", "2h", "1/3", "2/3", 0.2481], ["S", "2h", "1/3", "2/3", 0.4058]], "relaxed_in": "r²SCAN+rVV10", "starting_structure": "a calculated one from the Alexandria database"}, "ground_state": {"method": "r²SCAN+rVV10", "program": "our DFT code", "energy_above_hull_meV_per_atom": 20, "magnetic_order": "none"}, "notes_on_the_results": {"notes": ["There are imaginary modes at 1 of the 8 wavevectors that were calculated. The lowest calculated mode is 10i cm⁻¹ at A. It has 57% of its kinetic energy on W, 20% on S and 14% on Se, and moves the atoms mostly perpendicular to c. So the crystal would probably distort at 0 K, unless zero-point motion prevents it. Heat can make such a structure stable, which harmonic phonons can't show.", "The optical frequencies at Γ are without the shift of the longitudinal modes, which takes none above the highest.", "The sums over the modes don't count as values, since they need every mode to be real. With every imaginary mode taken as a real one of the same size, the sums over the zone give a mean frequency of 257 cm⁻¹, a zero-point energy of 47.8 meV per atom, and at 298 K an entropy of 24.5 and a heat capacity of 21.6 J/(K·mol of atoms). The lowest gap in the spectrum runs from 248 to 287 cm⁻¹."]}, "run_times": {"this_property": ["Our DFT code, r²SCAN+rVV10 single point (9 atoms, 216 k-points): 21 s on 4 vCPUs (AMD EPYC).", "Our DFT code, r²SCAN+rVV10 single point, 56 runs: from 12 s (9 atoms, 216 k-points) to 2.1 min (54 atoms, 36 k-points) on 16 vCPUs, summing to 36 min.", "Our DFT code, r²SCAN DFPT permittivity and Born charges with their ground state (9 atoms, 200 k-points, further k-points of its own for the field's response): 25 s on 16 vCPUs (AMD EPYC).", "phonopy, phonon spectrum and thermal properties from given force constants (9 atoms): 2 s on 4 vCPUs (AMD EPYC).", "phonopy, phonon density of states from given force constants (9 atoms): 2 s on 4 vCPUs (AMD EPYC).", "phonopy, phonon dispersion from given force constants (9 atoms): 2 s on 4 vCPUs (AMD EPYC).", "Together these used 9.8 vCPU-hours."]}}